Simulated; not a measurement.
{"formula": "Y3NiIr2Al3", "space_group": "P-62m", "property": "Mössbauer parameters", "of": {"nucleus": "193Ir"}, "method": {"name": "r²SCAN", "program": "dft", "known_error": "These runs use's own PAW data, which differ from the ground state's."}, "notes": ["Spin–orbit coupling is left out, which can move the gradients at and beside Ir. In our tests it moved some heavy elements' by next to nothing, and Bi's in Bi₂Se₃ by over half."], "values": {"sites": {"Ir": {"isomer_shift_mm_per_s": 2.03, "quadrupole_splitting_mm_per_s": 4.16, "Vzz_1e21_V_per_m2": 27.0, "asymmetry": 0, "Vzz_axis": "along c"}}}, "structure": {"cell": {"a": 6.896, "c": 4.063}, "sites": [["Y", "3f", 0.4094, 0, 0], ["Ni", "1a", 0, 0, 0], ["Ir", "2d", "1/3", "2/3", 0.5], ["Al", "3g", 0.7665, 0, 0.5]], "relaxed_in": "r²SCAN", "starting_structure": "a calculated one from the Open Quantum Materials Database"}, "ground_state": {"method": "r²SCAN", "program": "dft", "energy_above_hull_meV_per_atom": 39, "magnetic_order": "none"}, "notes_on_the_results": {"notes": ["The parameters are for atoms at rest. Velocities are for the γ ray of 73 keV. The splitting has the sign of eQVzz, for the ground level's tabulated quadrupole moment Q of +751 mb (Stone, IAEA, INDC(NDS)-0833, 2021).", "By Löwdin's projections in the DFT code, Ir's d orbitals hold 8.21 electrons, and dxy + dx²−y² − (dxz + dyz)/2 − dz² is −0.07, with z along the axis of Vzz. These counts move charge from anions to cations, so they compare only between sites with like neighbours, and to about 0.03 electron. A positive imbalance makes Vzz more positive, but uneven p orbitals, which aren't counted, often outweigh it.", "The isomer shift is against Ir metal, from the density at the nucleus by a straight line that is fitted to the measured shifts of 7 sites. So few sites make the known error itself unsure, and five of them are complex ions, which we calculated in salts of our own choice."]}, "run_times": {"this_property": ["r²SCAN single point with electric field gradients (9 atoms, 2,880 k-points): 2.4 min on 4 vCPUs (Intel Xeon).", "r²SCAN single point with electric field gradients on a coarser k-mesh as a check (9 atoms, 1,296 k-points): 32 s on 4 vCPUs (Intel Xeon).", "r²SCAN single point (9 atoms, 588 k-points): 24 s on 4 vCPUs (AMD EPYC).", "Together these used 13 vCPU-minutes."]}}